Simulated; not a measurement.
{"formula": "SrYSi4N7", "space_group": "P6_3mc", "property": "infrared spectrum", "method": {"name": "r²SCAN, from the harmonic vibrations at Γ and the Born charges", "program": "dft", "known_error": "In our tests of r²SCAN on 200 measured infrared and Raman lines of 41 crystals, half of the frequencies were within 1.6% and nine in ten within 7%, soft ones worst, but no intensity was compared with a measurement."}, "notes": ["By symmetry, the optical modes are 13E2, seen in Raman spectra alone; 9A1 + 12E1, seen in both Raman and infrared spectra; and 3A2 + 10B1 + 3B2, seen in neither.", "Only a few kinds of bond are examined in naming a mode's motion, so it may also stretch others.", "The lines are at their harmonic, transverse frequencies, and a negative one is imaginary. Stability away from Γ wasn't calculated. Intensities are areas, averaged over directions and for a mole of the formula as it's written. A relative one has the largest as 100, and is null where symmetry forbids the line. Brackets give the direction of the field that is absorbed. Only the main shares of the kinetic energy are given.", "The remaining notes are on the crystal's structure and ground state.", "The gap in r²SCAN is typically 20 to 30% too narrow, by our tests."], "caution": "Some of these results are doubtful; see the notes after them.", "structure": {"cell": {"a": 6.017, "c": 9.812}, "sites": [["Sr", "2b", "1/3", "2/3", 0], ["Y", "2b", "1/3", "2/3", 0.3696], ["Si", "2a", 0, 0, 0.4463], ["Si", "6c", 0.1738, 0.8262, 0.6791], ["N", "2a", 0, 0, 0.2556], ["N", "6c", 0.1527, 0.8473, 0.5065], ["N", "6c", 0.4882, 0.5118, 0.7309]], "relaxed_in": "r²SCAN", "starting_structure": "a calculated one from the Materials Project"}, "values": {"infrared_active_lines": 21, "strongest_line_cm-1": null, "as_calculated_for_the_unstable_structure": {"strongest_line_cm-1": 805, "its_intensity_km_per_mol": 3579, "total_intensity_km_per_mol": 16464, "highest_polar_longitudinal_frequency_cm-1": 1074, "lines": [{"frequency_cm-1": -56, "symmetry": "B2", "relative_intensity": null, "raman_active": false, "kinetic_energy": "N 85%"}, {"frequency_cm-1": 80, "symmetry": "A2", "relative_intensity": null, "raman_active": false, "kinetic_energy": "N 86%"}, {"frequency_cm-1": 88, "symmetry": "E2", "relative_intensity": null, "raman_active": true, "kinetic_energy": "Sr 95%"}, {"frequency_cm-1": 105, "symmetry": "E1 (⊥ c)", "relative_intensity": 9, "raman_active": true, "kinetic_energy": "Sr 76%"}, {"frequency_cm-1": 113, "symmetry": "B1", "relative_intensity": null, "raman_active": false, "kinetic_energy": "Sr 92%"}, {"frequency_cm-1": 117, "symmetry": "A1 (∥ c)", "relative_intensity": 4, "raman_active": true, "kinetic_energy": "Sr 76%"}, {"frequency_cm-1": 136, "symmetry": "E2", "relative_intensity": null, "raman_active": true, "kinetic_energy": "Y 43%, N 35%, Si 22%"}, {"frequency_cm-1": 178, "symmetry": "E2", "relative_intensity": null, "raman_active": true, "kinetic_energy": "Si 36%, N 32%, Y 30%"}, {"frequency_cm-1": 191, "symmetry": "E1 (⊥ c)", "relative_intensity": 4, "raman_active": true, "kinetic_energy": "N 58%, Y 24%, Si 18%"}, {"frequency_cm-1": 215, "symmetry": "B1", "relative_intensity": null, "raman_active": false, "kinetic_energy": "Y 84%"}, {"frequency_cm-1": 225, "symmetry": "E1 (⊥ c)", "relative_intensity": 7, "raman_active": true, "kinetic_energy": "N 46%, Y 42%"}, {"frequency_cm-1": 241, "symmetry": "A1 (∥ c)", "relative_intensity": 7, "raman_active": true, "kinetic_energy": "Y 71%, Si 15%"}, {"frequency_cm-1": 256, "symmetry": "E2", "relative_intensity": null, "raman_active": true, "kinetic_energy": "N 71%"}, {"frequency_cm-1": 291, "symmetry": "E2", "relative_intensity": null, "raman_active": true, "kinetic_energy": "Si 68%, N 28%"}, {"frequency_cm-1": 293, "symmetry": "B1", "relative_intensity": null, "raman_active": false, "kinetic_energy": "Si 52%, N 46%"}, {"frequency_cm-1": 333, "symmetry": "E1 (⊥ c)", "relative_intensity": 17, "raman_active": true, "kinetic_energy": "Si 81%, N 19%"}, {"frequency_cm-1": 342, "symmetry": "A2", "relative_intensity": null, "raman_active": false, "kinetic_energy": "Si 58%, N 42%"}, {"frequency_cm-1": 343, "symmetry": "B2", "relative_intensity": null, "raman_active": false, "kinetic_energy": "Si 58%, N 42%"}, {"frequency_cm-1": 390, "symmetry": "E2", "relative_intensity": null, "raman_active": true, "kinetic_energy": "N 56%, Si 43%"}, {"frequency_cm-1": 401, "symmetry": "E1 (⊥ c)", "relative_intensity": 35, "raman_active": true, "kinetic_energy": "N 66%, Si 31%"}, {"frequency_cm-1": 426, "symmetry": "B1", "relative_intensity": null, "raman_active": false, "kinetic_energy": "Si 77%, N 20%"}, {"frequency_cm-1": 439, "symmetry": "A1 (∥ c)", "relative_intensity": 23, "raman_active": true, "kinetic_energy": "N 66%, Si 34%"}, {"frequency_cm-1": 445, "symmetry": "E1 (⊥ c)", "relative_intensity": 0, "raman_active": true, "kinetic_energy": "N 50%, Si 49%"}, {"frequency_cm-1": 449, "symmetry": "E2", "relative_intensity": null, "raman_active": true, "kinetic_energy": "N 52%, Si 43%"}, {"frequency_cm-1": 505, "symmetry": "E1 (⊥ c)", "relative_intensity": 11, "raman_active": true, "kinetic_energy": "N 65%, Si 33%"}, {"frequency_cm-1": 520, "symmetry": "B1", "relative_intensity": null, "raman_active": false, "kinetic_energy": "N 79%, Si 19%"}, {"frequency_cm-1": 529, "symmetry": "E2", "relative_intensity": null, "raman_active": true, "kinetic_energy": "N 69%, Si 30%"}, {"frequency_cm-1": 543, "symmetry": "E2", "relative_intensity": null, "raman_active": true, "kinetic_energy": "N 84%"}, {"frequency_cm-1": 572, "symmetry": "A1 (∥ c)", "relative_intensity": 4, "raman_active": true, "kinetic_energy": "Si 75%, N 23%"}, {"frequency_cm-1": 577, "symmetry": "E1 (⊥ c)", "relative_intensity": 24, "raman_active": true, "kinetic_energy": "N 80%, Si 19%"}, {"frequency_cm-1": 600, "symmetry": "A1 (∥ c)", "relative_intensity": 7, "raman_active": true, "kinetic_energy": "Si 73%, N 27%", "motion": "stretches Si–N"}, {"frequency_cm-1": 636, "symmetry": "B1", "relative_intensity": null, "raman_active": false, "kinetic_energy": "Si 75%, N 25%", "motion": "stretches Si–N"}, {"frequency_cm-1": 679, "symmetry": "A1 (∥ c)", "relative_intensity": 26, "raman_active": true, "kinetic_energy": "N 80%, Si 20%", "motion": "stretches Si–N"}, {"frequency_cm-1": 710, "symmetry": "B1", "relative_intensity": null, "raman_active": false, "kinetic_energy": "N 81%, Si 19%", "motion": "stretches Si–N"}, {"frequency_cm-1": 752, "symmetry": "E1 (⊥ c)", "relative_intensity": 4, "raman_active": true, "kinetic_energy": "N 73%, Si 27%", "motion": "stretches Si–N"}, {"frequency_cm-1": 763, "symmetry": "E2", "relative_intensity": null, "raman_active": true, "kinetic_energy": "N 63%, Si 37%", "motion": "stretches Si–N"}, {"frequency_cm-1": 797, "symmetry": "A1 (∥ c)", "relative_intensity": 42, "raman_active": true, "kinetic_energy": "N 74%, Si 26%", "motion": "stretches Si–N"}, {"frequency_cm-1": 805, "symmetry": "E1 (⊥ c)", "relative_intensity": 100, "raman_active": true, "kinetic_energy": "Si 50%, N 50%", "motion": "stretches Si–N"}, {"frequency_cm-1": 811, "symmetry": "B1", "relative_intensity": null, "raman_active": false, "kinetic_energy": "N 88%"}, {"frequency_cm-1": 815, "symmetry": "A1 (∥ c)", "relative_intensity": 0, "raman_active": true, "kinetic_energy": "N 95%"}, {"frequency_cm-1": 815, "symmetry": "E2", "relative_intensity": null, "raman_active": true, "kinetic_energy": "N 51%, Si 49%", "motion": "stretches Si–N"}, {"frequency_cm-1": 871, "symmetry": "B2", "relative_intensity": null, "raman_active": false, "kinetic_energy": "N 72%, Si 28%", "motion": "stretches Si–N"}, {"frequency_cm-1": 872, "symmetry": "A2", "relative_intensity": null, "raman_active": false, "kinetic_energy": "N 73%, Si 27%", "motion": "stretches Si–N"}, {"frequency_cm-1": 891, "symmetry": "B1", "relative_intensity": null, "raman_active": false, "kinetic_energy": "N 80%, Si 20%", "motion": "stretches Si–N"}, {"frequency_cm-1": 905, "symmetry": "E2", "relative_intensity": null, "raman_active": true, "kinetic_energy": "N 78%, Si 22%", "motion": "stretches Si–N"}, {"frequency_cm-1": 918, "symmetry": "E1 (⊥ c)", "relative_intensity": 81, "raman_active": true, "kinetic_energy": "N 79%, Si 21%", "motion": "stretches Si–N"}, {"frequency_cm-1": 966, "symmetry": "E2", "relative_intensity": null, "raman_active": true, "kinetic_energy": "N 79%, Si 21%", "motion": "stretches Si–N"}, {"frequency_cm-1": 968, "symmetry": "E1 (⊥ c)", "relative_intensity": 17, "raman_active": true, "kinetic_energy": "N 77%, Si 23%", "motion": "stretches Si–N"}, {"frequency_cm-1": 999, "symmetry": "A1 (∥ c)", "relative_intensity": 37, "raman_active": true, "kinetic_energy": "N 86%", "motion": "stretches Si–N"}, {"frequency_cm-1": 1064, "symmetry": "B1", "relative_intensity": null, "raman_active": false, "kinetic_energy": "N 76%, Si 24%", "motion": "stretches Si–N"}]}}, "ground_state": {"method": "r²SCAN", "program": "dft", "energy_above_hull_meV_per_atom": 0, "magnetic_order": "none"}, "notes_on_the_results": {"notes": ["The second strongest line, at 918 cm⁻¹, is 81% as strong as the strongest, so a small error could make them change places. No line or strength counts as a value, since the structure is unstable.", "The Born charges, as means over directions and each element's atoms, are 2.55 for Sr, 3.97 for Y, 3.19 for Si and −2.76 for N. A line's dipole needn't follow from the mean Born charges, since their principal values run from −3.27 to −2.02 for N.", "An imaginary frequency means that in r²SCAN the crystal would distort along that vibration. Moving the atoms along the vibration at 56i cm⁻¹ would lower the space group to P31c."]}, "run_times": {"this_property": ["r²SCAN DFPT Γ-point phonons, permittivity and Born charges with their ground state (26 atoms, 48 k-points, further k-points of its own for the field's response): 66 s on 16 vCPUs (AMD EPYC)."]}}